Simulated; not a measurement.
{"formula": "Mg2Sn3O8", "space_group": "P6_3mc", "property": "dielectric response", "method": {"name": "r²SCAN perturbation theory, at 0 K", "program": "dft", "known_error": "In our tests against measurements, in r²SCAN, electronic permittivities of main-group and closed-shell compounds were typically 4% too high (65 crystals), and static ones under 20 were 4% off (85, mostly measured at room temperature)."}, "notes": ["The indices and the reflectance, at normal incidence, hold well below the gap and above the vibrations, and the polarisability is by Clausius and Mossotti's relation. A single permittivity is a mean over directions, and the single index and the reflectance follow from the mean electronic permittivity. The principal indices are listed lowest first, and the birefringence is their spread.", "Tensors have x along a and y in the plane of a and b, and a Born tensor is that of the atom at its site's listed position, with a row for each direction of the field. An element's sites are numbered in the structure's order.", "The listed frequencies are harmonic, at Γ and transverse, with each degenerate set given once. Stability away from Γ wasn't calculated.", "The static permittivity is for a cell that keeps its shape, so it leaves out any part from a piezoelectric strain.", "The values leave out spin–orbit coupling.", "The remaining notes are on the crystal's structure and ground state.", "The gap in r²SCAN is typically 20 to 30% too narrow, by our tests."], "caution": "The crystal's structure or ground state is in some doubt; see the notes after the results.", "values": {"static_permittivity": 9.01, "electronic_permittivity": 3.51, "ionic_permittivity": 5.49, "refractive_index": 1.87, "principal_refractive_indices": [1.755, 1.931, 1.931], "birefringence": 0.177, "reflectance_below_the_gap": 0.093, "electronic_polarisability_Å3_per_formula_unit": 17.1, "static_permittivity_tensor": [[9.29, 0, 0], [0, 9.29, 0], [0, 0, 8.44]], "electronic_permittivity_tensor": [[3.73, 0, 0], [0, 3.73, 0], [0, 0, 3.08]], "born_charges_e": [{"site": "Mg1", "mean": 2.18, "tensor": [[2.12, 0, 0], [0, 2.12, 0], [0, 0, 2.3]]}, {"site": "Mg2", "mean": 2.2, "tensor": [[2.01, 0, 0], [0, 2.01, 0], [0, 0, 2.56]]}, {"site": "Sn", "mean": 3.7, "tensor": [[4.45, -0.37, -0.3], [-0.37, 4.02, 0.17], [-0.23, 0.13, 2.64]]}, {"site": "O1", "mean": -1.85, "tensor": [[-2.14, 0, 0], [0, -2.14, 0], [0, 0, -1.27]]}, {"site": "O2", "mean": -2.13, "tensor": [[-2.22, 0, 0], [0, -2.22, 0], [0, 0, -1.95]]}, {"site": "O3", "mean": -1.9, "tensor": [[-2.0, -0.16, -0.3], [-0.16, -2.19, 0.18], [-0.32, 0.18, -1.5]]}, {"site": "O4", "mean": -1.94, "tensor": [[-1.97, -0.16, 0.09], [-0.16, -2.16, -0.05], [0.13, -0.07, -1.68]]}], "infrared_active_frequencies_cm-1": [119, 200, 203, 210, 306, 306, 326, 326, 379, 386, 411, 446, 456, 495, 505, 516, 544, 573, 619, 620, 641], "permittivity_that_each_adds": [0.01, 0.07, 0.75, 0.28, 0.41, 0.01, 0.39, 0.12, 0.0, 0.03, 1.16, 1.54, 0.26, 0.05, 0.0, 0.14, 0.05, 0.18, 0.0, 0.01, 0.04], "other_optical_frequencies_cm-1": [76, 109, 116, 121, 125, 182, 202, 246, 279, 287, 328, 347, 381, 384, 403, 404, 415, 464, 477, 487, 511, 521, 538, 544, 568, 569, 623, 627, 675], "highest_polar_longitudinal_frequency_cm-1": 683}, "structure": {"cell": {"a": 6.245, "c": 9.33}, "sites": [["Mg", "2b", "1/3", "2/3", 0], ["Mg", "2b", "1/3", "2/3", 0.3733], ["Sn", "6c", 0.1644, 0.8356, 0.6597], ["O", "2a", 0, 0, 0.0455], ["O", "2b", "1/3", "2/3", 0.7798], ["O", "6c", 0.1692, 0.8308, 0.2618], ["O", "6c", 0.4817, 0.5183, 0.5326]], "relaxed_in": "r²SCAN", "starting_structure": "a calculated one from the Materials Project"}, "ground_state": {"method": "r²SCAN", "program": "dft", "energy_above_hull_meV_per_atom": 67, "magnetic_order": "none"}, "notes_on_the_results": {"notes": ["Of the 5.49 that the ions add to the mean permittivity, 1.54 comes from the vibration at 446 cm⁻¹ (kinetic energy 87% O and 11% Sn), 1.16 from that at 411 cm⁻¹ (65% O and 29% Mg) and 0.75 from that at 203 cm⁻¹ (55% Mg, 35% O and 10% Sn). The polar vibrations' mean frequency, weighted by what each adds and taken over inverse squares, is 324 cm⁻¹.", "The lowest optical vibration's kinetic energy is 77% Sn and 19% O, and the highest one's 90% O.", "The remaining notes are on the crystal's structure and ground state.", "Learned potentials relaxed some other structures of this formula and put them higher, and DFT didn't calculate them, so one may still be lower."]}, "run_times": {"this_property": ["r²SCAN DFPT Γ-point phonons, permittivity and Born charges with their ground state (26 atoms, 75 k-points, further k-points of its own for the field's response): 1.7 min on 16 vCPUs (AMD EPYC)."]}}